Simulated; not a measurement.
{"material": "Zn on InAlP₂(110)", "family": "semiconductors under one contact", "design": {"semiconductor": "InAlP2", "face": "(110)", "contact": "Zn"}, "name": "Zn on InAlP₂(110)", "semiconductor": "InAlP2", "semiconductor_face": "(110)", "contact": "Zn", "contact_structure": "hcp", "contact_space_group": "P6_3/mmc", "spin": "none, so any magnetic order is left out", "terminating_element": null, "segregated_element": null, "method": "Periodic cells of alternating semiconductor and contact, each with two interfaces and its own orientation of the contact, which takes the strain. The learned potential PET-MAD chose each cell's endings and arrangement. Our DFT code then relaxed all but the semiconductor's middle in r²SCAN (PAW, 480 eV). A barrier joins r²SCAN's Fermi level to the bulk's HSE06 band edges through the electrostatic potential in that middle, with spin–orbit coupling in the valence edge. It and the interface energy are means of the cell's two interfaces. The interface energy is against the bulk semiconductor and the strained contact, whose strain energy is the learned potential's, at the chemical potentials given, which are in the middle of any range that is left free, and against the pure element for any added atoms. That with no reservoir has each cell at the potentials that favour it least, of those that the two crystals allow with the difference between the two mixed elements held as given. A relaxation has settled once its forces are under 0.12 eV/Å and the next step promises under 0.03 eV, or once they are under 0.35 eV/Å and two steps have gained under 0.03 eV.", "check_against_measurements": {"summary": "The calculated electron barriers were compared with 84 published values, for cleanly laid metals and a few silicides on 16 semiconductors, and their difference between two semiconductors under one contact was 0.42 eV off (root mean square), or 0.38 eV without two partly finished cases. Diamond, SiC, GaN and ZnO were then set aside, as their barriers had been 0.6 to 1.2 eV off in separate checks of changing the contact, and on the other eleven it was 0.30 eV off, against 0.58 eV for predicting none, with barriers that were 0.16 eV too low on average, and nearly 0.4 eV on ZnS, ZnTe and CdTe. The difference between two contacts on one III–V crystal was worse than predicting none, and so was that between two nitrides or other such compounds on Si or Ge. On Ge, counting a later comparison, six of the seven contacts that were calculated under 0.35 eV measure 0.49 to 0.60. The ordered alloys, InAs, GaSb, AlSb, AlP, BP, BAs, BeTe, CdSe, the polar faces of CdS, compound contacts on any of these but Si and Ge, hole barriers, interface energies and the effect of changing the face are unchecked.", "properties": {"electron barrier": {"bar": "missed, with an error in a change of 0.42 eV, against a bar of 0.40 and 1.50 for predicting no change, once two partly finished cases are counted", "least_change_taken_as_resolved": "0.45 eV"}}, "failed": {"a barrier's change between two contacts on one III–V crystal": "an error in a change of 0.22 eV, against a bar of 0.40 and 0.17 for predicting no change", "a barrier's change between two nitrides or other such compounds on Si or Ge": "an error in a change of 0.36 eV, against a bar of 0.40 and 0.26 for predicting no change"}}, "notes": ["every interface is clean and at 0 K; the search lets the outer 3 to 4 Å of each crystal mix, which for a reactive metal can take up most or all of the contact, as that may be only 11 Å thick", "the search is short and can miss the lowest arrangement, and the barriers have no image lowering or band bending", "the k-mesh is shifted to leave out the zone's centre, so states at a band's very edge aren't sampled; a negative barrier means that the Fermi level lies in the band, and its size is rough", "VASP supplied the band edges' small steps from the k-mesh to the true extrema, and the spin–orbit shift", "the two mixed elements' chemical potentials differ as the energies of formation of InP and AlP do, or as nearly as the contact allows", "InAlP₂ is an ordered crystal, which stands for the alloy with equal parts"], "caution": "Some of these results are doubtful; see the notes after them.", "electron_barrier_eV": 1.13, "hole_barrier_eV": 1.1, "hse06_band_gap_eV": 2.23, "interface_energy_J_per_m2": 0.59, "interface_energy_with_no_reservoir_J_per_m2": 0.71, "values_are": "means over the cells", "cells_without_a_result": 0, "barrier_standard_error_eV": 0.08, "barrier_standard_error_is": "from the 0.14 eV by which such a contact's cells usually scatter", "chemical_potentials_against_the_elements_eV": {"In": -0.36, "Al": -1.1, "P": -0.36, "Zn": 0.0}, "cells": [{"contact_face": "(0001)", "contact_strains_percent": [5.2, -1.0], "area_angstrom2": 68.5, "formula": "Al18In17P39Zn66", "electron_barrier_eV": 1.21, "hole_barrier_eV": 1.02, "interface_energy_J_per_m2": 0.53, "rough_electron_barriers_at_the_semiconductors_upper_and_lower_faces_from_the_field_in_its_middle_eV": [1.28, 1.14], "k_mesh": [4, 4, 1], "largest_force_eV_per_angstrom": 0.058, "relaxation_settled": true, "thickest_mixed_layer_angstrom": 0.4, "contact_atoms": 66, "contact_atoms_over_3.6_angstrom_from_the_semiconductors": 46, "structure_from_the_learned_potential": {"lattice_angstrom": [[4.012, 5.692, 0.0], [-8.024, 5.692, 0.0], [1.724, 0.446, 39.135]], "species": ["Zn", "Zn", "Zn", "Zn", "Zn", "Zn", "Zn", "Zn", "Zn", "Zn", "Zn", "Zn", "Zn", "Zn", "Zn", "Zn", "Zn", "Zn", "Zn", "Zn", "In", "In", "P", "P", "P", "Zn", "P", "P", "P", "Al", "Al", "Al", "In", "In", "In", "P", "P", "P", "Al", "P", "Al", "P", "Al", "P", "In", "In", "In", "P", "P", "P", "Al", "P", "Al", "P", "Al", "P", "In", "In", "In", "P", "P", "P", "Al", "P", "Al", "P", "Al", "P", "In", "In", "In", "P", "P", "P", "Al", "P", "Al", "P", "Al", "P", "P", "P", "P", "In", "In", "In", "Al", "Al", "Al", "P", "P", "P", "Zn", "Zn", "P", "Zn", "P", "P", "Zn", "Zn", "Zn", "Zn", "Zn", "Zn", "Zn", "Zn", "Zn", "Zn", "Zn", "Zn", "Zn", "Zn", "Zn", "Zn", "Zn", "Zn", "Zn", "Zn", "Zn", "Zn", "Zn", "Zn", "Zn", "Zn", "Zn", "Zn", "Zn", "Zn", "Zn", "Zn", "Zn", "Zn", "Zn", "Zn", "Zn", "Zn", "Zn", "Zn", "Zn", "Zn"], "cartesian_positions_angstrom": [[-2.606, 8.203, -16.432], [0.589, 1.947, -16.447], [-1.895, 2.997, -16.352], [-0.07, 7.127, -16.365], [-4.805, 6.621, -16.289], [-2.269, 5.604, -16.281], [0.305, 4.501, -16.247], [2.338, 6.063, -16.144], [-4.451, 4.023, -16.212], [-5.253, 9.226, -16.073], [-2.889, 10.719, -16.055], [-6.347, 6.894, -14.24], [-1.625, 7.033, -14.244], [-3.985, 8.152, -14.151], [-0.933, 1.921, -14.13], [-1.404, 4.469, -14.074], [-3.455, 2.723, -14.103], [-4.413, 10.882, -13.985], [-3.922, 5.575, -13.968], [0.953, 5.942, -13.686], [-6.097, 8.368, -12.067], [-2.009, 8.507, -12.046], [0.04, 4.42, -12.028], [-3.969, 4.343, -11.97], [-4.08, 9.979, -11.88], [-1.986, 3.008, -11.846], [2.034, 7.079, -10.157], [-2.002, 6.971, -10.039], [-6.029, 6.918, -10.004], [0.04, 5.751, -10.036], [-4.055, 11.39, -9.976], [-3.999, 5.667, -9.991], [-1.983, 2.834, -8.055], [-6.03, 8.531, -8.031], [-2.008, 8.54, -8.031], [0.013, 4.421, -8.042], [-4.027, 10.078, -7.999], [-3.998, 4.377, -8.0], [-4.012, 5.692, -6.018], [-2.006, 6.986, -6.018], [-8.024, 5.692, -6.018], [-6.018, 6.986, -6.018], [0.0, 5.692, -6.018], [2.006, 6.986, -6.018], [-2.006, 8.538, -4.012], [2.006, 2.846, -4.012], [-2.006, 2.846, -4.012], [-4.012, 4.398, -4.012], [-4.012, 10.09, -4.012], [0.0, 4.398, -4.012], [-4.012, 5.692, -2.006], [-2.006, 6.986, -2.006], [-8.024, 5.692, -2.006], [-6.018, 6.986, -2.006], [0.0, 5.692, -2.006], [2.006, 6.986, -2.006], [-2.006, 8.538, 0.0], [2.006, 2.846, 0.0], [-2.006, 2.846, 0.0], [-4.012, 4.398, 0.0], [-4.012, 10.09, 0.0], [0.0, 4.398, 0.0], [-4.012, 5.692, 2.006], [-2.006, 6.986, 2.006], [-8.024, 5.692, 2.006], [-6.018, 6.986, 2.006], [0.0, 5.692, 2.006], [2.006, 6.986, 2.006], [-2.006, 8.538, 4.012], [2.006, 2.846, 4.012], [-2.006, 2.846, 4.012], [-4.012, 4.398, 4.012], [-4.012, 10.09, 4.012], [0.0, 4.398, 4.012], [-4.012, 5.692, 6.018], [-2.006, 6.986, 6.018], [-8.024, 5.692, 6.018], [-6.018, 6.986, 6.018], [0.0, 5.692, 6.018], [2.006, 6.986, 6.018], [-4.024, 10.066, 7.987], [-4.014, 4.395, 8.012], [0.003, 4.403, 8.03], [-2.007, 2.838, 8.043], [-2.005, 8.52, 8.048], [-6.031, 8.506, 8.065], [-4.036, 11.402, 9.945], [-4.014, 5.713, 9.997], [0.013, 5.708, 10.034], [-2.003, 6.999, 10.101], [-6.036, 6.971, 10.107], [2.009, 7.039, 10.112], [-2.05, 8.661, 11.69], [-1.974, 3.055, 11.694], [-4.111, 9.92, 11.812], [-6.082, 8.579, 11.784], [-4.044, 4.28, 11.926], [0.074, 4.31, 11.991], [0.573, 5.925, 13.631], [3.593, 5.752, 13.545], [-3.76, 5.763, 13.751], [-4.027, 8.251, 13.71], [-0.521, 2.619, 13.822], [-2.002, 10.023, 13.895], [-3.253, 2.752, 13.881], [-6.235, 7.015, 13.958], [-1.644, 7.305, 13.955], [2.341, 6.25, 15.732], [-5.237, 9.424, 15.813], [-2.262, 5.787, 15.944], [-4.36, 4.231, 16.0], [-7.082, 5.361, 16.024], [-1.882, 3.2, 16.006], [0.257, 4.691, 16.05], [-0.109, 7.282, 16.083], [-4.817, 6.866, 16.17], [0.618, 2.193, 16.158], [-2.645, 8.476, 16.147], [-3.872, 5.641, 18.316], [-4.236, 8.262, 18.323], [1.268, 3.569, 18.294], [-1.345, 4.611, 18.24], [-2.047, 9.825, 18.294], [3.389, 5.133, 18.199], [0.868, 6.128, 18.283], [-1.711, 7.207, 18.372], [-6.463, 6.668, 18.408], [-0.988, 2.002, 18.271], [-3.512, 3.046, 18.28], [-4.736, 6.872, 20.561], [-5.099, 9.483, 20.521], [0.364, 4.808, 20.597], [-2.201, 5.851, 20.595], [-6.926, 5.349, 20.764], [2.539, 6.349, 20.524], [-0.016, 7.388, 20.485], [-2.586, 8.476, 20.625], [0.69, 2.217, 20.555], [-1.843, 3.266, 20.524], [-4.364, 4.313, 20.593]]}, "structure_relaxed_in_r2scan": {"lattice_angstrom": [[4.012, 5.692, 0.0], [-8.024, 5.692, 0.0], [1.817, 0.546, 39.198]], "species": ["Zn", "Zn", "Zn", "Zn", "Zn", "Zn", "Zn", "Zn", "Zn", "Zn", "Zn", "Zn", "Zn", "Zn", "Zn", "Zn", "Zn", "Zn", "Zn", "Zn", "In", "In", "P", "P", "P", "Zn", "P", "P", "P", "Al", "Al", "Al", "In", "In", "In", "P", "P", "P", "Al", "P", "Al", "P", "Al", "P", "In", "In", "In", "P", "P", "P", "Al", "P", "Al", "P", "Al", "P", "In", "In", "In", "P", "P", "P", "Al", "P", "Al", "P", "Al", "P", "In", "In", "In", "P", "P", "P", "Al", "P", "Al", "P", "Al", "P", "P", "P", "P", "In", "In", "In", "Al", "Al", "Al", "P", "P", "P", "Zn", "Zn", "P", "Zn", "P", "P", "Zn", "Zn", "Zn", "Zn", "Zn", "Zn", "Zn", "Zn", "Zn", "Zn", "Zn", "Zn", "Zn", "Zn", "Zn", "Zn", "Zn", "Zn", "Zn", "Zn", "Zn", "Zn", "Zn", "Zn", "Zn", "Zn", "Zn", "Zn", "Zn", "Zn", "Zn", "Zn", "Zn", "Zn", "Zn", "Zn", "Zn", "Zn", "Zn", "Zn", "Zn", "Zn"], "cartesian_positions_angstrom": [[-2.572, 8.18, -16.427], [0.568, 1.926, -16.444], [-1.911, 2.961, -16.366], [-0.067, 7.088, -16.341], [-4.811, 6.588, -16.322], [-2.253, 5.57, -16.231], [0.274, 4.483, -16.368], [2.347, 6.021, -16.165], [-4.427, 3.999, -16.307], [-5.23, 9.188, -16.2], [-2.902, 10.687, -16.079], [-6.341, 6.877, -14.233], [-1.629, 7.012, -14.198], [-4.002, 8.126, -14.172], [-0.984, 1.899, -14.137], [-1.364, 4.443, -14.054], [-3.509, 2.729, -14.058], [-4.401, 10.895, -13.969], [-3.834, 5.54, -14.006], [0.984, 5.94, -13.69], [-6.12, 8.374, -12.068], [-1.994, 8.524, -12.032], [0.044, 4.449, -12.015], [-3.961, 4.364, -11.963], [-4.084, 9.961, -11.877], [-1.971, 3.022, -11.82], [2.043, 7.086, -10.146], [-1.998, 6.982, -10.026], [-6.035, 6.924, -10.003], [0.046, 5.771, -10.023], [-4.052, 11.39, -9.975], [-3.999, 5.69, -9.981], [-1.977, 2.838, -8.05], [-6.03, 8.53, -8.03], [-2.006, 8.544, -8.025], [0.018, 4.423, -8.04], [-4.027, 10.076, -7.999], [-3.996, 4.38, -8.003], [-4.012, 5.692, -6.018], [-2.006, 6.986, -6.018], [-8.024, 5.692, -6.018], [-6.018, 6.986, -6.018], [0.0, 5.692, -6.018], [2.006, 6.986, -6.018], [-2.006, 8.538, -4.012], [2.006, 2.846, -4.012], [-2.006, 2.846, -4.012], [-4.012, 4.398, -4.012], [-4.012, 10.09, -4.012], [0.0, 4.398, -4.012], [-4.012, 5.692, -2.006], [-2.006, 6.986, -2.006], [-8.024, 5.692, -2.006], [-6.018, 6.986, -2.006], [0.0, 5.692, -2.006], [2.006, 6.986, -2.006], [-2.006, 8.538, 0.0], [2.006, 2.846, 0.0], [-2.006, 2.846, 0.0], [-4.012, 4.398, 0.0], [-4.012, 10.09, 0.0], [0.0, 4.398, 0.0], [-4.012, 5.692, 2.006], [-2.006, 6.986, 2.006], [-8.024, 5.692, 2.006], [-6.018, 6.986, 2.006], [0.0, 5.692, 2.006], [2.006, 6.986, 2.006], [-2.006, 8.538, 4.012], [2.006, 2.846, 4.012], [-2.006, 2.846, 4.012], [-4.012, 4.398, 4.012], [-4.012, 10.09, 4.012], [0.0, 4.398, 4.012], [-4.012, 5.692, 6.018], [-2.006, 6.986, 6.018], [-8.024, 5.692, 6.018], [-6.018, 6.986, 6.018], [0.0, 5.692, 6.018], [2.006, 6.986, 6.018], [-4.021, 10.053, 7.989], [-4.008, 4.383, 8.01], [0.009, 4.388, 8.028], [-2.0, 2.828, 8.043], [-1.999, 8.514, 8.043], [-6.028, 8.496, 8.066], [-4.027, 11.386, 9.944], [-4.003, 5.71, 9.984], [0.019, 5.688, 10.03], [-1.993, 6.975, 10.075], [-6.032, 6.948, 10.103], [2.016, 7.013, 10.102], [-2.02, 8.633, 11.654], [-1.966, 3.041, 11.66], [-4.094, 9.876, 11.816], [-6.085, 8.562, 11.759], [-4.026, 4.252, 11.913], [0.076, 4.281, 12.013], [0.557, 5.912, 13.62], [3.582, 5.662, 13.596], [-3.757, 5.736, 13.725], [-4.084, 8.217, 13.692], [-0.589, 2.534, 13.818], [-2.054, 10.023, 13.852], [-3.287, 2.734, 13.853], [-6.262, 6.947, 13.956], [-1.668, 7.296, 13.943], [2.354, 6.319, 15.741], [-5.21, 9.447, 15.891], [-2.28, 5.812, 15.977], [-4.384, 4.253, 16.034], [-7.068, 5.38, 16.048], [-1.901, 3.233, 16.015], [0.235, 4.744, 16.088], [-0.116, 7.323, 16.082], [-4.802, 6.881, 16.166], [0.637, 2.228, 16.111], [-2.646, 8.486, 16.104], [-3.873, 5.692, 18.352], [-4.212, 8.294, 18.336], [1.254, 3.601, 18.287], [-1.362, 4.635, 18.268], [-2.024, 9.843, 18.215], [3.388, 5.158, 18.289], [0.867, 6.161, 18.338], [-1.684, 7.241, 18.38], [-6.424, 6.714, 18.42], [-0.979, 2.01, 18.238], [-3.504, 3.07, 18.3], [-4.74, 6.916, 20.62], [-5.122, 9.489, 20.517], [0.336, 4.836, 20.624], [-2.203, 5.909, 20.594], [-6.933, 5.364, 20.656], [2.521, 6.406, 20.566], [-0.02, 7.427, 20.502], [-2.546, 8.495, 20.642], [0.694, 2.22, 20.563], [-1.844, 3.293, 20.566], [-4.372, 4.338, 20.577]]}}, {"contact_face": "(0001)", "contact_strains_percent": [5.5, -1.3], "area_angstrom2": 68.5, "formula": "Al18In17P39Zn78", "electron_barrier_eV": 0.98, "hole_barrier_eV": 1.25, "interface_energy_J_per_m2": 0.58, "rough_electron_barriers_at_the_semiconductors_upper_and_lower_faces_from_the_field_in_its_middle_eV": [1.11, 0.85], "k_mesh": [4, 4, 1], "largest_force_eV_per_angstrom": 0.074, "relaxation_settled": true, "thickest_mixed_layer_angstrom": 0.5, "contact_atoms": 78, "contact_atoms_over_3.6_angstrom_from_the_semiconductors": 56, "structure_from_the_learned_potential": {"lattice_angstrom": [[4.012, 5.692, 0.0], [-8.024, 5.692, 0.0], [1.505, -2.777, 41.447]], "species": ["Zn", "Zn", "Zn", "Zn", "Zn", "Zn", "Zn", "Zn", "Zn", "Zn", "Zn", "Zn", "Zn", "Zn", "Zn", "Zn", "Zn", "Zn", "Zn", "Zn", "In", "In", "P", "P", "P", "Zn", "P", "P", "P", "Al", "Al", "Al", "In", "In", "In", "P", "P", "P", "Al", "P", "Al", "P", "Al", "P", "In", "In", "In", "P", "P", "P", "Al", "P", "Al", "P", "Al", "P", "In", "In", "In", "P", "P", "P", "Al", "P", "Al", "P", "Al", "P", "In", "In", "In", "P", "P", "P", "Al", "P", "Al", "P", "Al", "P", "P", "P", "P", "In", "In", "In", "Al", "Al", "Al", "P", "P", "P", "Zn", "Zn", "P", "P", "P", "Zn", "Zn", "Zn", "Zn", "Zn", "Zn", "Zn", "Zn", "Zn", "Zn", "Zn", "Zn", "Zn", "Zn", "Zn", "Zn", "Zn", "Zn", "Zn", "Zn", "Zn", "Zn", "Zn", "Zn", "Zn", "Zn", "Zn", "Zn", "Zn", "Zn", "Zn", "Zn", "Zn", "Zn", "Zn", "Zn", "Zn", "Zn", "Zn", "Zn", "Zn", "Zn", "Zn", "Zn", "Zn", "Zn", "Zn", "Zn", "Zn", "Zn", "Zn", "Zn", "Zn", "Zn", "Zn"], "cartesian_positions_angstrom": [[-2.975, 2.496, -16.464], [2.835, 5.733, -16.339], [-5.958, 8.777, -16.252], [-1.535, 7.582, -16.242], [0.227, 5.628, -16.239], [-6.618, 6.195, -16.202], [-0.5, 2.943, -16.208], [-4.095, 6.879, -16.156], [-4.802, 4.382, -16.0], [-3.343, 9.423, -16.024], [-2.24, 4.966, -15.808], [2.19, 7.165, -14.382], [0.807, 2.12, -14.143], [1.517, 4.641, -14.159], [0.018, 8.466, -14.087], [-4.61, 8.307, -13.995], [-3.956, 11.11, -13.984], [-3.314, 6.087, -13.779], [-0.772, 5.982, -13.773], [-5.782, 6.268, -12.744], [-2.025, 8.191, -12.2], [-1.922, 2.839, -12.142], [-4.162, 4.515, -12.089], [0.045, 4.472, -12.012], [-3.962, 9.925, -11.932], [1.977, 3.095, -11.75], [-6.027, 7.027, -10.137], [2.025, 7.023, -10.081], [-1.993, 6.942, -9.997], [-4.0, 11.382, -10.023], [0.034, 5.712, -9.99], [-4.025, 5.685, -9.988], [-2.014, 8.54, -8.024], [-6.012, 8.531, -8.032], [-1.992, 2.847, -8.032], [-4.012, 10.094, -8.021], [0.018, 4.393, -8.014], [-4.016, 4.383, -8.011], [-4.012, 5.692, -6.018], [-2.006, 6.986, -6.018], [-8.024, 5.692, -6.018], [-6.018, 6.986, -6.018], [0.0, 5.692, -6.018], [2.006, 6.986, -6.018], [-2.006, 8.538, -4.012], [2.006, 2.846, -4.012], [-2.006, 2.846, -4.012], [-4.012, 4.398, -4.012], [-4.012, 10.09, -4.012], [0.0, 4.398, -4.012], [-4.012, 5.692, -2.006], [-2.006, 6.986, -2.006], [-8.024, 5.692, -2.006], [-6.018, 6.986, -2.006], [0.0, 5.692, -2.006], [2.006, 6.986, -2.006], [-2.006, 8.538, 0.0], [2.006, 2.846, 0.0], [-2.006, 2.846, 0.0], [-4.012, 4.398, 0.0], [-4.012, 10.09, 0.0], [0.0, 4.398, 0.0], [-4.012, 5.692, 2.006], [-2.006, 6.986, 2.006], [-8.024, 5.692, 2.006], [-6.018, 6.986, 2.006], [0.0, 5.692, 2.006], [2.006, 6.986, 2.006], [-2.006, 8.538, 4.012], [2.006, 2.846, 4.012], [-2.006, 2.846, 4.012], [-4.012, 4.398, 4.012], [-4.012, 10.09, 4.012], [0.0, 4.398, 4.012], [-4.012, 5.692, 6.018], [-2.006, 6.986, 6.018], [-8.024, 5.692, 6.018], [-6.018, 6.986, 6.018], [0.0, 5.692, 6.018], [2.006, 6.986, 6.018], [-4.01, 4.383, 7.991], [-4.012, 10.08, 8.0], [-0.014, 4.397, 8.031], [-6.035, 8.553, 8.017], [-2.003, 8.52, 8.043], [-2.006, 2.81, 8.08], [-3.988, 5.736, 9.931], [-4.068, 11.372, 9.992], [0.017, 5.698, 10.033], [-1.976, 6.985, 10.064], [-6.058, 6.994, 10.097], [1.992, 7.023, 10.157], [1.94, 3.001, 11.757], [-1.982, 8.561, 11.747], [-3.967, 9.836, 11.822], [-4.101, 4.375, 11.883], [-0.111, 4.321, 11.997], [-1.928, 2.799, 11.999], [-5.981, 5.976, 12.54], [-0.886, 5.872, 13.717], [0.012, 8.395, 13.716], [-3.586, 5.626, 13.832], [-4.154, 10.862, 13.911], [0.543, 1.908, 14.052], [1.388, 4.409, 13.995], [-4.963, 7.855, 14.1], [2.041, 7.003, 14.085], [-2.427, 7.854, 14.23], [-2.604, 4.122, 15.718], [-5.165, 3.782, 15.87], [-3.715, 9.032, 16.136], [-6.909, 5.84, 16.098], [2.445, 5.358, 16.152], [-0.143, 4.736, 16.154], [-4.384, 6.321, 16.271], [1.721, 2.74, 16.287], [-0.847, 2.216, 16.342], [0.618, 7.33, 16.277], [-1.837, 6.69, 16.466], [-3.044, 5.84, 18.561], [-2.308, 8.476, 18.47], [-4.835, 7.933, 18.5], [-5.574, 5.315, 18.395], [-4.111, 10.524, 18.364], [1.339, 4.316, 18.396], [0.633, 1.71, 18.524], [2.088, 6.936, 18.584], [-0.443, 6.355, 18.584], [-1.257, 3.824, 18.415], [-3.792, 3.296, 18.307], [-4.482, 6.314, 20.753], [-3.738, 8.888, 20.716], [-6.294, 8.377, 20.755], [-7.012, 5.794, 20.647], [2.47, 5.262, 20.617], [-0.091, 4.747, 20.717], [-0.803, 2.165, 20.823], [0.627, 7.367, 20.769], [-1.927, 6.829, 20.791], [-2.643, 4.22, 20.661], [-1.182, 9.426, 20.659], [-2.995, 5.802, 23.013], [-2.285, 8.388, 22.939], [-4.885, 7.821, 23.002], [-5.599, 5.25, 22.936], [-4.106, 10.485, 22.819], [1.365, 4.322, 22.901], [0.576, 1.707, 23.104], [2.054, 6.961, 22.999], [-0.468, 6.413, 23.03], [-1.178, 3.797, 22.982], [-3.735, 3.268, 22.944]]}, "structure_relaxed_in_r2scan": {"lattice_angstrom": [[4.012, 5.692, 0.0], [-8.024, 5.692, 0.0], [1.485, -2.804, 41.483]], "species": ["Zn", "Zn", "Zn", "Zn", "Zn", "Zn", "Zn", "Zn", "Zn", "Zn", "Zn", "Zn", "Zn", "Zn", "Zn", "Zn", "Zn", "Zn", "Zn", "Zn", "In", "In", "P", "P", "P", "Zn", "P", "P", "P", "Al", "Al", "Al", "In", "In", "In", "P", "P", "P", "Al", "P", "Al", "P", "Al", "P", "In", "In", "In", "P", "P", "P", "Al", "P", "Al", "P", "Al", "P", "In", "In", "In", "P", "P", "P", "Al", "P", "Al", "P", "Al", "P", "In", "In", "In", "P", "P", "P", "Al", "P", "Al", "P", "Al", "P", "P", "P", "P", "In", "In", "In", "Al", "Al", "Al", "P", "P", "P", "Zn", "Zn", "P", "P", "P", "Zn", "Zn", "Zn", "Zn", "Zn", "Zn", "Zn", "Zn", "Zn", "Zn", "Zn", "Zn", "Zn", "Zn", "Zn", "Zn", "Zn", "Zn", "Zn", "Zn", "Zn", "Zn", "Zn", "Zn", "Zn", "Zn", "Zn", "Zn", "Zn", "Zn", "Zn", "Zn", "Zn", "Zn", "Zn", "Zn", "Zn", "Zn", "Zn", "Zn", "Zn", "Zn", "Zn", "Zn", "Zn", "Zn", "Zn", "Zn", "Zn", "Zn", "Zn", "Zn", "Zn", "Zn", "Zn"], "cartesian_positions_angstrom": [[-2.947, 2.521, -16.464], [2.876, 5.718, -16.331], [-5.941, 8.779, -16.278], [-1.535, 7.597, -16.309], [0.257, 5.603, -16.266], [-6.573, 6.173, -16.144], [-0.48, 2.988, -16.224], [-4.061, 6.883, -16.18], [-4.78, 4.37, -16.095], [-3.326, 9.432, -16.024], [-2.224, 5.023, -15.826], [2.192, 7.182, -14.384], [0.78, 2.123, -14.144], [1.494, 4.647, -14.149], [-0.013, 8.474, -14.121], [-4.605, 8.266, -14.002], [-3.99, 11.117, -13.896], [-3.342, 6.022, -13.769], [-0.793, 5.993, -13.788], [-5.761, 6.251, -12.778], [-2.052, 8.192, -12.216], [-1.929, 2.837, -12.135], [-4.167, 4.463, -12.059], [0.036, 4.476, -12.014], [-3.994, 9.896, -11.876], [1.952, 3.067, -11.759], [-6.026, 7.01, -10.136], [2.029, 7.011, -10.072], [-2.013, 6.936, -10.0], [-3.997, 11.374, -10.007], [0.024, 5.717, -9.995], [-4.032, 5.668, -9.984], [-2.018, 8.531, -8.034], [-6.013, 8.527, -8.046], [-1.991, 2.844, -8.038], [-4.013, 10.088, -8.009], [0.016, 4.394, -8.016], [-4.019, 4.375, -8.0], [-4.012, 5.692, -6.018], [-2.006, 6.986, -6.018], [-8.024, 5.692, -6.018], [-6.018, 6.986, -6.018], [0.0, 5.692, -6.018], [2.006, 6.986, -6.018], [-2.006, 8.538, -4.012], [2.006, 2.846, -4.012], [-2.006, 2.846, -4.012], [-4.012, 4.398, -4.012], [-4.012, 10.09, -4.012], [0.0, 4.398, -4.012], [-4.012, 5.692, -2.006], [-2.006, 6.986, -2.006], [-8.024, 5.692, -2.006], [-6.018, 6.986, -2.006], [0.0, 5.692, -2.006], [2.006, 6.986, -2.006], [-2.006, 8.538, 0.0], [2.006, 2.846, 0.0], [-2.006, 2.846, 0.0], [-4.012, 4.398, 0.0], [-4.012, 10.09, 0.0], [0.0, 4.398, 0.0], [-4.012, 5.692, 2.006], [-2.006, 6.986, 2.006], [-8.024, 5.692, 2.006], [-6.018, 6.986, 2.006], [0.0, 5.692, 2.006], [2.006, 6.986, 2.006], [-2.006, 8.538, 4.012], [2.006, 2.846, 4.012], [-2.006, 2.846, 4.012], [-4.012, 4.398, 4.012], [-4.012, 10.09, 4.012], [0.0, 4.398, 4.012], [-4.012, 5.692, 6.018], [-2.006, 6.986, 6.018], [-8.024, 5.692, 6.018], [-6.018, 6.986, 6.018], [0.0, 5.692, 6.018], [2.006, 6.986, 6.018], [-4.019, 4.377, 7.982], [-4.022, 10.068, 7.984], [-0.017, 4.403, 8.035], [-6.045, 8.547, 8.028], [-2.012, 8.515, 8.053], [-2.009, 2.819, 8.073], [-4.004, 5.721, 9.926], [-4.088, 11.372, 9.965], [0.009, 5.709, 10.045], [-1.997, 6.976, 10.07], [-6.075, 6.965, 10.087], [1.982, 7.034, 10.137], [1.897, 2.988, 11.726], [-2.057, 8.586, 11.716], [-4.042, 9.819, 11.746], [-4.159, 4.356, 11.876], [-0.126, 4.332, 12.006], [-1.927, 2.793, 11.982], [-5.972, 5.991, 12.561], [-0.879, 5.824, 13.811], [0.054, 8.423, 13.733], [-3.564, 5.663, 13.781], [-4.178, 10.85, 13.843], [0.564, 1.85, 14.064], [1.363, 4.396, 14.016], [-4.926, 7.917, 14.049], [2.052, 6.982, 14.066], [-2.402, 7.884, 14.232], [-2.553, 4.232, 15.691], [-5.122, 3.758, 16.006], [-3.71, 9.019, 16.133], [-6.9, 5.78, 16.102], [2.461, 5.361, 16.183], [-0.109, 4.802, 16.246], [-4.386, 6.338, 16.252], [1.728, 2.732, 16.27], [-0.839, 2.271, 16.288], [0.647, 7.41, 16.296], [-1.843, 6.783, 16.49], [-3.027, 5.846, 18.557], [-2.301, 8.488, 18.55], [-4.806, 7.944, 18.478], [-5.543, 5.318, 18.434], [-4.085, 10.542, 18.407], [1.368, 4.299, 18.44], [0.643, 1.71, 18.483], [2.102, 6.922, 18.568], [-0.426, 6.334, 18.581], [-1.253, 3.798, 18.438], [-3.772, 3.288, 18.437], [-4.475, 6.336, 20.754], [-3.741, 8.899, 20.725], [-6.282, 8.387, 20.693], [-7.002, 5.808, 20.679], [2.474, 5.274, 20.66], [-0.08, 4.735, 20.732], [-0.791, 2.171, 20.798], [0.632, 7.361, 20.763], [-1.905, 6.836, 20.794], [-2.628, 4.235, 20.698], [-1.174, 9.444, 20.727], [-2.986, 5.804, 22.992], [-2.274, 8.396, 22.969], [-4.841, 7.799, 22.994], [-5.588, 5.261, 22.94], [-4.094, 10.445, 22.86], [1.377, 4.286, 22.939], [0.592, 1.693, 23.007], [2.066, 6.945, 22.976], [-0.473, 6.419, 23.021], [-1.192, 3.801, 22.997], [-3.727, 3.264, 22.975]]}}, {"contact_face": "(0001)", "contact_strains_percent": [1.8, 0.0], "area_angstrom2": 91.3, "formula": "Al24In28P52Zn90", "electron_barrier_eV": 1.22, "hole_barrier_eV": 1.02, "interface_energy_J_per_m2": 0.67, "k_mesh": [4, 2, 1], "largest_force_eV_per_angstrom": 0.045, "relaxation_settled": true, "thickest_mixed_layer_angstrom": 0.0, "contact_atoms": 90, "contact_atoms_over_3.6_angstrom_from_the_semiconductors": 62, "structure_from_the_learned_potential": {"lattice_angstrom": [[-8.024, 0.0, 0.0], [-4.012, -11.384, 0.0], [-1.374, -2.981, 41.206]], "species": ["Zn", "Zn", "Zn", "Zn", "Zn", "Zn", "Zn", "Zn", "Zn", "Zn", "Zn", "Zn", "Zn", "Zn", "Zn", "Zn", "Zn", "Zn", "Zn", "Zn", "Zn", "Zn", "Zn", "Zn", "Zn", "Zn", "Zn", "Zn", "Zn", "Zn", "In", "In", "In", "In", "P", "P", "P", "P", "P", "P", "P", "Al", "Al", "P", "Al", "Al", "In", "In", "In", "In", "P", "P", "P", "P", "Al", "P", "Al", "P", "Al", "P", "Al", "P", "In", "In", "In", "In", "P", "P", "P", "P", "Al", "P", "Al", "P", "Al", "P", "Al", "P", "In", "In", "In", "In", "P", "P", "P", "P", "Al", "P", "Al", "P", "Al", "P", "Al", "P", "In", "In", "In", "In", "P", "P", "P", "P", "Al", "P", "Al", "P", "Al", "P", "Al", "P", "P", "P", "P", "P", "In", "In", "In", "In", "Al", "Al", "P", "Al", "Al", "P", "P", "P", "P", "P", "P", "P", "In", "In", "In", "In", "Zn", "Zn", "Zn", "Zn", "Zn", "Zn", "Zn", "Zn", "Zn", "Zn", "Zn", "Zn", "Zn", "Zn", "Zn", "Zn", "Zn", "Zn", "Zn", "Zn", "Zn", "Zn", "Zn", "Zn", "Zn", "Zn", "Zn", "Zn", "Zn", "Zn", "Zn", "Zn", "Zn", "Zn", "Zn", "Zn", "Zn", "Zn", "Zn", "Zn", "Zn", "Zn", "Zn", "Zn", "Zn", "Zn", "Zn", "Zn", "Zn", "Zn", "Zn", "Zn", "Zn", "Zn", "Zn", "Zn", "Zn", "Zn", "Zn", "Zn"], "cartesian_positions_angstrom": [[-1.991, -3.513, -17.203], [-6.007, -1.211, -17.21], [-10.017, -8.073, -17.113], [-3.344, -5.785, -17.169], [-5.999, -10.313, -17.116], [-8.666, -5.783, -17.116], [-3.329, -1.204, -17.163], [-0.641, -1.197, -17.111], [-7.326, -3.536, -17.094], [-8.649, -10.332, -17.048], [-11.371, -10.319, -17.066], [-4.688, -3.54, -17.092], [-6.006, -5.812, -16.947], [-7.344, -8.02, -16.711], [-4.666, -8.011, -16.671], [-2.006, -1.877, -14.985], [-10.034, -6.553, -14.914], [-7.334, -1.987, -14.861], [-4.679, -1.978, -14.89], [-10.026, -11.14, -14.775], [-8.724, -4.246, -14.713], [-6.02, -9.107, -14.666], [-8.684, -8.927, -14.657], [-3.301, -4.247, -14.724], [-3.346, -8.936, -14.639], [-6.009, -4.283, -14.584], [-7.372, -6.445, -14.188], [-4.642, -6.436, -14.173], [-3.403, 0.167, -13.898], [-0.602, 0.166, -13.904], [-6.007, -2.696, -12.196], [-1.997, -2.841, -12.166], [-10.019, -8.595, -12.091], [-6.015, -8.694, -11.935], [-8.068, -1.196, -11.971], [-3.948, -1.196, -11.967], [-7.976, -7.08, -11.96], [-4.045, -7.09, -11.951], [-6.012, -4.35, -10.193], [-2.0, -4.415, -10.147], [-10.021, -10.118, -10.046], [-4.026, -5.684, -10.064], [-8.0, -5.683, -10.066], [-6.012, -10.168, -9.922], [-4.016, -0.034, -9.936], [-8.006, -0.032, -9.941], [-6.015, -2.898, -8.076], [-2.002, -2.887, -8.079], [-10.026, -8.523, -8.049], [-6.014, -8.502, -8.007], [-4.008, -6.951, -8.034], [-8.02, -6.951, -8.035], [-4.017, -1.344, -7.976], [-8.011, -1.342, -7.979], [-8.024, -5.692, -6.018], [-10.03, -10.09, -6.018], [-4.012, -5.692, -6.018], [-6.018, -10.09, -6.018], [-4.012, 0.0, -6.018], [-6.018, -4.398, -6.018], [-8.024, 0.0, -6.018], [-2.006, -4.398, -6.018], [-10.03, -8.538, -4.012], [-6.018, -8.538, -4.012], [-6.018, -2.846, -4.012], [-2.006, -2.846, -4.012], [-8.024, -6.986, -4.012], [-4.012, -6.986, -4.012], [-4.012, -1.294, -4.012], [-8.024, -1.294, -4.012], [-8.024, -5.692, -2.006], [-10.03, -10.09, -2.006], [-4.012, -5.692, -2.006], [-6.018, -10.09, -2.006], [-4.012, 0.0, -2.006], [-6.018, -4.398, -2.006], [-8.024, 0.0, -2.006], [-2.006, -4.398, -2.006], [-10.03, -8.538, 0.0], [-6.018, -8.538, 0.0], [-6.018, -2.846, 0.0], [-2.006, -2.846, 0.0], [-8.024, -6.986, 0.0], [-4.012, -6.986, 0.0], [-4.012, -1.294, 0.0], [-8.024, -1.294, 0.0], [-8.024, -5.692, 2.006], [-10.03, -10.09, 2.006], [-4.012, -5.692, 2.006], [-6.018, -10.09, 2.006], [-4.012, 0.0, 2.006], [-6.018, -4.398, 2.006], [-8.024, 0.0, 2.006], [-2.006, -4.398, 2.006], [-10.03, -8.538, 4.012], [-6.018, -8.538, 4.012], [-6.018, -2.846, 4.012], [-2.006, -2.846, 4.012], [-8.024, -6.986, 4.012], [-4.012, -6.986, 4.012], [-4.012, -1.294, 4.012], [-8.024, -1.294, 4.012], [-8.024, -5.692, 6.018], [-10.03, -10.09, 6.018], [-4.012, -5.692, 6.018], [-6.018, -10.09, 6.018], [-4.012, 0.0, 6.018], [-6.018, -4.398, 6.018], [-8.024, 0.0, 6.018], [-2.006, -4.398, 6.018], [-4.003, -1.355, 7.966], [-8.039, -1.357, 7.964], [-8.027, -6.957, 8.029], [-4.015, -6.957, 8.028], [-10.034, -8.505, 8.01], [-6.022, -8.528, 8.057], [-6.022, -2.896, 8.082], [-2.011, -2.911, 8.084], [-4.007, -0.033, 9.916], [-8.04, -0.037, 9.915], [-10.036, -10.175, 9.915], [-8.053, -5.703, 10.064], [-3.994, -5.703, 10.062], [-6.022, -10.121, 10.057], [-6.023, -4.437, 10.144], [-2.012, -4.364, 10.206], [-4.082, -1.198, 11.941], [-7.974, -1.206, 11.937], [-3.968, -7.132, 11.945], [-8.083, -7.136, 11.944], [-10.039, -8.773, 11.984], [-6.027, -2.856, 12.151], [-6.025, -8.645, 12.149], [-2.018, -2.686, 12.199], [-7.536, 0.175, 13.851], [-4.56, 0.18, 13.852], [-3.444, -6.337, 14.097], [-8.633, -6.333, 14.088], [-2.026, -4.238, 14.591], [-7.338, -4.158, 14.636], [-4.761, -4.16, 14.634], [-10.062, -9.321, 14.705], [-6.041, -11.071, 14.851], [-7.417, -8.846, 14.774], [-4.679, -8.842, 14.785], [-6.038, -6.476, 14.853], [-3.361, -1.944, 14.919], [-8.73, -1.926, 14.956], [-6.046, -1.819, 14.951], [-10.049, -7.191, 16.186], [-6.047, -0.346, 17.156], [-7.443, -7.231, 16.992], [-4.65, -7.231, 17.018], [-8.746, -5.001, 17.016], [-3.353, -4.994, 16.956], [-7.375, -2.683, 17.12], [-4.717, -2.678, 17.127], [-6.047, -4.962, 17.104], [-11.375, -9.508, 17.054], [-8.748, -9.502, 17.074], [-6.048, -9.529, 17.097], [-3.392, -0.384, 17.173], [-0.688, -0.392, 17.245], [-2.034, -2.71, 17.204], [-6.035, -1.908, 19.508], [-8.721, -1.927, 19.5], [-7.385, -4.221, 19.386], [-3.367, -1.922, 19.459], [-2.029, -4.237, 19.43], [-8.736, -6.5, 19.353], [-4.7, -4.212, 19.385], [-3.341, -6.494, 19.304], [-10.049, -8.736, 19.411], [-6.041, -6.479, 19.466], [-4.696, -8.734, 19.318], [-11.384, -11.024, 19.47], [-7.386, -8.735, 19.322], [-6.042, -11.008, 19.549], [-8.718, -11.012, 19.492], [-6.018, -0.393, 21.877], [-0.718, -0.398, 21.88], [-7.377, -2.684, 21.712], [-3.373, -0.389, 21.808], [-2.031, -2.682, 21.805], [-8.72, -4.986, 21.74], [-4.706, -2.676, 21.781], [-3.372, -4.97, 21.681], [-10.053, -7.253, 21.726], [-6.04, -4.977, 21.753], [-4.705, -7.256, 21.719], [-11.4, -9.523, 21.699], [-7.389, -7.265, 21.713], [-6.065, -9.52, 21.833], [-8.703, -9.524, 21.836]]}, "structure_relaxed_in_r2scan": {"lattice_angstrom": [[-8.024, 0.0, 0.0], [-4.012, -11.384, 0.0], [-1.371, -2.95, 41.107]], "species": ["Zn", "Zn", "Zn", "Zn", "Zn", "Zn", "Zn", "Zn", "Zn", "Zn", "Zn", "Zn", "Zn", "Zn", "Zn", "Zn", "Zn", "Zn", "Zn", "Zn", "Zn", "Zn", "Zn", "Zn", "Zn", "Zn", "Zn", "Zn", "Zn", "Zn", "In", "In", "In", "In", "P", "P", "P", "P", "P", "P", "P", "Al", "Al", "P", "Al", "Al", "In", "In", "In", "In", "P", "P", "P", "P", "Al", "P", "Al", "P", "Al", "P", "Al", "P", "In", "In", "In", "In", "P", "P", "P", "P", "Al", "P", "Al", "P", "Al", "P", "Al", "P", "In", "In", "In", "In", "P", "P", "P", "P", "Al", "P", "Al", "P", "Al", "P", "Al", "P", "In", "In", "In", "In", "P", "P", "P", "P", "Al", "P", "Al", "P", "Al", "P", "Al", "P", "P", "P", "P", "P", "In", "In", "In", "In", "Al", "Al", "P", "Al", "Al", "P", "P", "P", "P", "P", "P", "P", "In", "In", "In", "In", "Zn", "Zn", "Zn", "Zn", "Zn", "Zn", "Zn", "Zn", "Zn", "Zn", "Zn", "Zn", "Zn", "Zn", "Zn", "Zn", "Zn", "Zn", "Zn", "Zn", "Zn", "Zn", "Zn", "Zn", "Zn", "Zn", "Zn", "Zn", "Zn", "Zn", "Zn", "Zn", "Zn", "Zn", "Zn", "Zn", "Zn", "Zn", "Zn", "Zn", "Zn", "Zn", "Zn", "Zn", "Zn", "Zn", "Zn", "Zn", "Zn", "Zn", "Zn", "Zn", "Zn", "Zn", "Zn", "Zn", "Zn", "Zn", "Zn", "Zn"], "cartesian_positions_angstrom": [[-1.989, -3.55, -17.128], [-6.013, -1.232, -17.197], [-10.016, -8.089, -17.075], [-3.367, -5.826, -17.107], [-6.01, -10.329, -17.133], [-8.642, -5.811, -16.985], [-3.33, -1.22, -17.154], [-0.648, -1.211, -17.093], [-7.339, -3.553, -17.056], [-8.636, -10.347, -17.045], [-11.403, -10.336, -17.058], [-4.683, -3.549, -17.072], [-6.004, -5.831, -17.071], [-7.338, -8.045, -16.771], [-4.686, -8.033, -16.736], [-2.004, -1.863, -14.966], [-10.056, -6.562, -14.892], [-7.337, -1.99, -14.889], [-4.673, -1.969, -14.883], [-10.038, -11.148, -14.891], [-8.711, -4.231, -14.735], [-6.003, -9.062, -14.667], [-8.672, -8.934, -14.67], [-3.315, -4.251, -14.767], [-3.346, -8.929, -14.683], [-6.009, -4.293, -14.621], [-7.36, -6.458, -14.222], [-4.635, -6.446, -14.167], [-3.408, 0.188, -13.91], [-0.573, 0.175, -13.913], [-6.002, -2.679, -12.193], [-1.985, -2.861, -12.177], [-10.019, -8.544, -12.084], [-6.016, -8.675, -11.876], [-8.078, -1.192, -11.975], [-3.925, -1.192, -11.982], [-7.965, -7.065, -11.968], [-4.06, -7.085, -11.923], [-6.013, -4.337, -10.185], [-2.005, -4.414, -10.139], [-10.023, -10.11, -10.06], [-4.031, -5.683, -10.043], [-7.999, -5.678, -10.06], [-6.015, -10.19, -9.903], [-4.027, -0.041, -9.935], [-7.998, -0.038, -9.933], [-6.017, -2.897, -8.07], [-2.004, -2.886, -8.078], [-10.025, -8.527, -8.054], [-6.016, -8.503, -8.006], [-4.008, -6.962, -8.023], [-8.022, -6.958, -8.034], [-4.02, -1.351, -7.974], [-8.013, -1.349, -7.973], [-8.024, -5.692, -6.018], [-10.03, -10.09, -6.018], [-4.012, -5.692, -6.018], [-6.018, -10.09, -6.018], [-4.012, 0.0, -6.018], [-6.018, -4.398, -6.018], [-8.024, 0.0, -6.018], [-2.006, -4.398, -6.018], [-10.03, -8.538, -4.012], [-6.018, -8.538, -4.012], [-6.018, -2.846, -4.012], [-2.006, -2.846, -4.012], [-8.024, -6.986, -4.012], [-4.012, -6.986, -4.012], [-4.012, -1.294, -4.012], [-8.024, -1.294, -4.012], [-8.024, -5.692, -2.006], [-10.03, -10.09, -2.006], [-4.012, -5.692, -2.006], [-6.018, -10.09, -2.006], [-4.012, 0.0, -2.006], [-6.018, -4.398, -2.006], [-8.024, 0.0, -2.006], [-2.006, -4.398, -2.006], [-10.03, -8.538, 0.0], [-6.018, -8.538, 0.0], [-6.018, -2.846, 0.0], [-2.006, -2.846, 0.0], [-8.024, -6.986, 0.0], [-4.012, -6.986, 0.0], [-4.012, -1.294, 0.0], [-8.024, -1.294, 0.0], [-8.024, -5.692, 2.006], [-10.03, -10.09, 2.006], [-4.012, -5.692, 2.006], [-6.018, -10.09, 2.006], [-4.012, 0.0, 2.006], [-6.018, -4.398, 2.006], [-8.024, 0.0, 2.006], [-2.006, -4.398, 2.006], [-10.03, -8.538, 4.012], [-6.018, -8.538, 4.012], [-6.018, -2.846, 4.012], [-2.006, -2.846, 4.012], [-8.024, -6.986, 4.012], [-4.012, -6.986, 4.012], [-4.012, -1.294, 4.012], [-8.024, -1.294, 4.012], [-8.024, -5.692, 6.018], [-10.03, -10.09, 6.018], [-4.012, -5.692, 6.018], [-6.018, -10.09, 6.018], [-4.012, 0.0, 6.018], [-6.018, -4.398, 6.018], [-8.024, 0.0, 6.018], [-2.006, -4.398, 6.018], [-4.008, -1.358, 7.973], [-8.039, -1.359, 7.965], [-8.03, -6.965, 8.029], [-4.018, -6.967, 8.025], [-10.034, -8.508, 8.012], [-6.025, -8.533, 8.061], [-6.024, -2.896, 8.084], [-2.012, -2.906, 8.076], [-4.003, -0.046, 9.932], [-8.056, -0.043, 9.918], [-10.04, -10.196, 9.906], [-8.06, -5.705, 10.062], [-4.0, -5.7, 10.053], [-6.03, -10.112, 10.072], [-6.03, -4.437, 10.138], [-2.018, -4.352, 10.195], [-4.108, -1.212, 11.973], [-7.968, -1.209, 11.947], [-3.966, -7.115, 11.936], [-8.107, -7.122, 11.951], [-10.058, -8.744, 11.936], [-6.049, -2.891, 12.182], [-6.034, -8.583, 12.139], [-2.022, -2.673, 12.184], [-7.497, 0.174, 13.856], [-4.571, 0.18, 13.886], [-3.456, -6.343, 14.121], [-8.625, -6.351, 14.138], [-2.022, -4.234, 14.652], [-7.332, -4.157, 14.691], [-4.731, -4.155, 14.704], [-10.052, -9.265, 14.705], [-6.017, -11.073, 14.917], [-7.426, -8.857, 14.79], [-4.662, -8.836, 14.798], [-6.024, -6.505, 14.907], [-3.347, -1.925, 14.914], [-8.707, -1.908, 14.959], [-6.029, -1.778, 14.978], [-10.052, -7.191, 16.25], [-6.036, -0.358, 17.223], [-7.451, -7.237, 16.999], [-4.641, -7.237, 17.072], [-8.726, -5.012, 17.035], [-3.35, -5.008, 17.04], [-7.368, -2.688, 17.109], [-4.696, -2.699, 17.082], [-6.036, -4.969, 17.082], [-11.371, -9.511, 17.064], [-8.755, -9.499, 17.071], [-6.037, -9.514, 17.102], [-3.41, -0.37, 17.126], [-0.665, -0.383, 17.234], [-2.016, -2.712, 17.181], [-6.044, -1.911, 19.493], [-8.719, -1.93, 19.471], [-7.392, -4.226, 19.362], [-3.372, -1.934, 19.396], [-2.029, -4.243, 19.442], [-8.745, -6.497, 19.38], [-4.71, -4.22, 19.367], [-3.349, -6.505, 19.374], [-10.049, -8.732, 19.444], [-6.04, -6.484, 19.45], [-4.694, -8.743, 19.369], [-11.389, -11.019, 19.458], [-7.4, -8.742, 19.313], [-6.043, -11.026, 19.46], [-8.719, -11.009, 19.456], [-6.012, -0.383, 21.825], [-0.709, -0.385, 21.8], [-7.372, -2.669, 21.688], [-3.358, -0.38, 21.706], [-2.03, -2.67, 21.726], [-8.708, -4.984, 21.711], [-4.697, -2.669, 21.702], [-3.374, -4.977, 21.673], [-10.04, -7.262, 21.747], [-6.042, -4.979, 21.71], [-4.707, -7.255, 21.726], [-11.385, -9.508, 21.689], [-7.38, -7.276, 21.664], [-6.054, -9.52, 21.706], [-8.707, -9.527, 21.782]]}}], "notes_on_the_results": {"notes": ["in cells 1 and 2 the two interfaces together are rich in the semiconductor's anions, as the search could choose among a face's endings and add atoms; a real contact with fewer to draw on could have another barrier", "the search could add or remove atoms at the chemical potentials given, as if from a reservoir, and the interface energy includes what that gained; had the two crystals been their only source, with pure elements left over or the alloy's proportions shifted, the same cells would give 0.71 J/m², or less if those elements reacted in turn", "the learned potential has this contact's own cell up to 12% from r²SCAN's, so its choice of cells, and the strain energy that the interface energy rests on, are less sure"]}, "run_times": ["structure search with the learned potential PET-MAD, 3 runs (140 to 194 atoms): 714 to 1,029 s each on 16 vCPUs (AMD EPYC, Intel Xeon).", "r²SCAN relaxation in our DFT code, 3 runs (140 to 194 atoms): 190 to 242 s each on 16 vCPUs (AMD EPYC, Intel Xeon).", "r²SCAN single point in our DFT code (140 atoms): 1,109 s on 16 vCPUs (Intel Xeon).", "r²SCAN single point in our DFT code (152 atoms): 263 s on 16 vCPUs (AMD EPYC).", "r²SCAN single point in our DFT code (194 atoms): 126 s on 60 vCPUs (Intel Xeon)."]}